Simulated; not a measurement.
{"formula": "Y3IrB7", "space_group": "Cmcm", "property": "Bader charges", "method": {"name": "r²SCAN, with Bader's analysis of the density", "program": "our DFT code", "known_error": "In our tests on over 100 crystals, our DFT code's and VASP's mean charges of an element differed by 0.01 e in the median, and by about 0.3 e at most, in perchlorates, where our DFT code's match a calculation with all the electrons."}, "notes": ["Sites are numbered by element in the order of the structure's list, and are given only where an element's atoms differ by 0.05 e or more.", "A Bader charge is not an oxidation state: in a salt it's usually smaller, and in an alloy it also counts how the atoms share the space.", "Our own script averages the atoms' charges, and gives any maximum of the density on a bond between two like atoms of a non-metal or metalloid to those atoms.", "Electrons between the atoms, as in an electride, count as an atom's unless the density has a maximum there.", "The values leave out spin–orbit coupling."], "values": {"mean_charges_e": {"Y": 1.62, "Ir": -0.42, "B": -0.63}, "charges_of_unlike_sites_e": {"B1": -0.83, "B2": -0.9, "B3": -0.44, "B4": -0.46}, "mean_basin_volumes_Å3": {"Y": 13.7, "Ir": 16.3, "B": 10.2}}, "structure": {"cell": {"a": 3.492, "b": 15.758, "c": 9.381}, "sites": [["Y", "4c", 0, 0.2473, 0.25], ["Y", "8f", 0, 0.1068, 0.5599], ["Ir", "4c", 0, 0.0534, 0.25], ["B", "4c", 0, 0.4562, 0.25], ["B", "8f", 0, 0.2729, 0.534], ["B", "8f", 0, 0.3676, 0.6518], ["B", "8f", 0, 0.4794, 0.5969]], "relaxed_in": "r²SCAN", "starting_structure": "a calculated one from the Alexandria database"}, "ground_state": {"method": "r²SCAN", "program": "our DFT code", "energy_above_hull_meV_per_atom": 53, "magnetic_order": "none"}, "run_times": {"this_property": ["Our DFT code, r²SCAN single point with Bader charges (22 atoms, 432 k-points): 18 s on 16 vCPUs (AMD EPYC)."]}}